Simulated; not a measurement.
{"material": "amorphous SiO₂/largely crystalline HfO₂ with an oxide layer of Be", "family": "dipole layers between amorphous silica and largely crystalline hafnia", "design": {"dopant": "Be", "codopant": null, "share": 50}, "added_cations_1e14_per_cm2": {"Be": 7.26}, "method": "Learned potentials made this structure. NEP89 quenched the two films, and PET-MAD relaxed them, and then, with every mass set to 25 u, melted the middle of the stack at 5000 K, held it at 3200 K for 4.5 ps, cooled it to 1400 K in 9 ps and then to 100 K, and relaxed it. r²SCAN at 500 eV (PAW, Γ point, dipole correction) then relaxed it for up to 12 steps, towards 0.12 eV/Å. Atoms tagged 0 stayed where the potentials put them, and those tagged 2 moved as one body. The undoped stacks' and crystalline oxides' values were calculated beforehand in the DFT code, with the same PAW files. A threshold shift is the vacuum step of a blank, which is the same stack with a layer of HfO₂, less this stack's.", "check_against_measurements": "This method missed its check: for six elements, differences between mean shifts were 0.32 V off, where 0.25 was allowed and predicting no change gives 0.44. That supports a large change's direction, and not its size. The other quantities are unchecked. No measured shift was compared for Be.", "limits": "There is no silicon channel, gate metal or fixed charge, and the layer was put at the interface by hand. The potentials have no explicit long-range electrostatics. PET-MAD's energies favour large dipoles more than r²SCAN's do, so it probably exaggerates differences between layers. The slab's free faces can set its gap. The melt's height is fixed by an assumed volume for each oxide, which the added thickness mostly repeats.", "note": "This is one small glass. Its step scatters from glass to glass by 0.6 to 1.2 V, depending on the layer, so only the mean of many is a prediction. A state's shares are as the DFT code divides it among the atoms, and another division would give other shares.", "zero_of_the_shifts": "The blank only adds HfO₂ to HfO₂, which should shift nothing, yet its vacuum step lies 0.26 ± 0.05 V from that of the stack with no layer, for an unknown cause. So the zero of these shifts is unsure by about that much, and those from the blank were mostly more negative than the measured ones.", "threshold_shift_of_all_cells_V": {"mean": 0.151, "standard_error": 0.078, "cells": 127, "mean_from_the_stack_with_no_layer": 0.411}, "r2SCAN": {"vacuum_step_hafnia_less_silica_eV": -2.523, "slab_gap_eV": 3.684, "highest_filled_state_shares": {"O": 0.95, "Si": 0.03, "Hf": 0.0, "Be": 0.02}, "lowest_empty_state_shares": {"O": 0.39, "Si": 0.0, "Hf": 0.61, "Be": 0.0}, "threshold_shift_V": 1.516, "largest_force_left_eV_per_angstrom": 0.112, "dopants": {"Be": {"effective_coordination_number": 3.14, "oxygen_bond_angstrom": 1.567, "share_of_its_oxygens_on_Si": 0.48, "share_of_its_oxygens_on_Hf": 0.67}}, "Si_O_Si_bridges": 38, "oxygens_on_one_Si": 20, "O_O_bonds": 0}, "structure_from_the_learned_potentials": {"cell_angstrom": [10.5, 10.5, 27.0], "elements": "O Si O Si O O O O O O Si O Si O O O O Si O Si O O O Si O O Si O O O O Si Si Si O O Si O Si O O O O O O O Si Si Si O Si O Si Si O Si O O O O Si O Si Si O O O O O O Si O O Hf O O Hf Hf Hf Hf O Hf O O Hf O Hf Hf Hf Hf O Hf O O O Hf O O Hf Hf O O O O O O O O O O O Hf Hf O O O O O Hf O Hf Hf O Hf Hf O O O Hf O O O O O O O Hf O O O O O O O O Be O O Be Be O O Be O Be O Be Be Be O", "tags": "0111001110100100101001000110011000001110001100011101000001111011111110112112122221121222211112211221122221221212112122212112111222211211111212111111111111111111", "positions_angstrom": [[3.092, 1.121, 7.375], [9.378, 8.853, 11.126], [5.32, 6.302, 9.511], [5.56, 7.852, 10.018], [2.183, 6.984, 5.584], [3.866, 6.94, 7.624], [1.763, 2.134, 9.42], [9.796, 8.119, 9.75], [3.637, 2.805, 12.746], [9.058, 6.115, 8.293], [2.84, 9.245, 10.132], [5.565, 9.463, 7.217], [1.804, 0.98, 8.34], [9.849, 2.964, 10.244], [3.583, 2.873, 5.561], [0.832, 9.074, 6.222], [7.505, 1.895, 9.985], [8.568, 6.41, 6.783], [1.97, 9.993, 9.004], [7.041, 9.083, 7.778], [3.903, 4.361, 7.858], [0.165, 9.172, 12.041], [1.005, 6.893, 7.895], [4.42, 4.039, 6.344], [9.868, 6.897, 5.893], [6.677, 7.964, 14.253], [7.581, 4.503, 11.983], [9.535, 0.22, 5.214], [8.294, 2.97, 7.844], [0.982, 3.009, 12.034], [4.292, 8.746, 9.629], [8.001, 0.454, 5.747], [0.483, 0.132, 5.949], [3.167, 1.306, 5.77], [6.786, 10.088, 5.009], [8.024, 4.979, 6.16], [1.843, 6.324, 10.857], [2.089, 9.587, 13.764], [1.503, 8.432, 17.168], [7.524, 7.674, 7.024], [7.779, 2.079, 5.568], [0.487, 0.898, 7.396], [6.845, 8.618, 9.319], [2.621, 9.474, 16.408], [7.997, 10.326, 7.276], [5.934, 3.531, 6.55], [3.774, 6.914, 5.98], [8.394, 3.146, 9.49], [2.132, 2.984, 13.255], [2.055, 7.886, 10.551], [7.532, 3.424, 6.492], [7.819, 4.441, 10.352], [3.947, 5.738, 8.731], [5.308, 9.598, 5.62], [4.627, 8.132, 5.268], [0.841, 7.464, 6.372], [4.285, 0.281, 5.202], [8.36, 8.092, 12.13], [5.792, 7.884, 11.636], [8.713, 10.223, 10.628], [7.843, 0.923, 11.219], [4.343, 5.45, 5.516], [10.326, 6.762, 9.046], [6.957, 7.51, 12.713], [1.711, 1.75, 14.218], [0.407, 5.831, 10.221], [1.777, 6.056, 12.409], [2.921, 5.508, 9.952], [10.431, 5.485, 14.673], [1.712, 0.873, 5.137], [0.487, 9.288, 13.623], [1.954, 4.282, 14.276], [3.717, 3.029, 19.984], [9.289, 6.481, 17.853], [7.08, 3.236, 16.697], [8.918, 8.275, 21.939], [2.957, 0.574, 15.082], [10.215, 3.024, 21.567], [2.303, 8.277, 20.466], [4.967, 3.025, 21.568], [6.438, 10.025, 20.177], [6.294, 1.28, 16.587], [7.719, 1.326, 18.339], [8.967, 6.524, 19.981], [9.074, 10.281, 17.856], [8.917, 1.277, 21.939], [10.214, 6.524, 21.567], [10.216, 10.024, 21.568], [7.552, 1.275, 20.463], [3.703, 2.811, 17.851], [5.139, 8.037, 17.975], [8.837, 3.142, 17.68], [7.144, 5.899, 12.63], [8.967, 10.023, 19.982], [3.669, 8.278, 21.942], [5.416, 1.859, 12.973], [5.592, 9.839, 16.401], [3.668, 4.781, 21.943], [2.302, 4.778, 20.467], [6.69, 7.95, 16.286], [9.059, 4.152, 12.74], [0.859, 4.775, 21.989], [3.668, 1.278, 21.941], [8.918, 4.776, 21.94], [1.19, 6.527, 20.178], [0.235, 9.351, 17.461], [8.968, 3.025, 19.98], [6.111, 8.274, 21.987], [2.383, 1.179, 18.351], [6.44, 3.024, 20.178], [5.077, 4.323, 17.929], [4.966, 10.024, 21.568], [8.741, 1.33, 14.431], [2.558, 8.204, 18.395], [6.11, 1.274, 21.99], [2.567, 4.783, 18.321], [1.189, 3.025, 20.18], [1.189, 10.027, 20.179], [7.553, 4.775, 20.463], [0.735, 6.963, 17.0], [2.302, 1.276, 20.467], [4.205, 6.179, 17.826], [3.1, 6.133, 16.21], [7.552, 8.275, 20.464], [4.158, 9.764, 17.929], [7.83, 4.968, 18.298], [10.204, 1.574, 17.701], [3.717, 10.026, 19.983], [4.966, 6.524, 21.567], [6.438, 6.524, 20.176], [3.718, 6.528, 19.983], [9.359, 3.032, 15.243], [8.844, 1.648, 12.364], [0.86, 8.275, 21.991], [0.158, 7.989, 14.468], [5.012, 1.169, 18.227], [1.529, 4.923, 16.368], [8.14, 0.207, 16.114], [8.609, 6.953, 16.042], [0.86, 1.274, 21.991], [6.038, 6.124, 16.633], [6.11, 4.774, 21.989], [8.023, 8.352, 18.113], [6.449, 0.546, 11.902], [1.899, 2.95, 16.745], [0.906, 2.762, 10.414], [10.217, 4.676, 17.481], [3.101, 10.233, 11.344], [9.822, 2.962, 11.914], [1.194, 1.868, 17.606], [4.253, 0.226, 13.686], [6.676, 1.582, 14.535], [9.833, 6.913, 15.038], [6.49, 3.408, 12.389], [9.524, 4.246, 14.276], [4.277, 1.879, 15.984], [3.213, 9.983, 12.762], [6.484, 4.659, 17.253], [1.202, 5.488, 13.627], [10.149, 0.01, 14.27]]}, "structure_after_r2SCAN": {"cell_angstrom": [10.5, 10.5, 27.0], "elements": "O Si O Si O O O O O O Si O Si O O O O Si O Si O O O Si O O Si O O O O Si Si Si O O Si O Si O O O O O O O Si Si Si O Si O Si Si O Si O O O O Si O Si Si O O O O O O Si O O Hf O O Hf Hf Hf Hf O Hf O O Hf O Hf Hf Hf Hf O Hf O O O Hf O O Hf Hf O O O O O O O O O O O Hf Hf O O O O O Hf O Hf Hf O Hf Hf O O O Hf O O O O O O O Hf O O O O O O O O Be O O Be Be O O Be O Be O Be Be Be O", "tags": "0111001110100100101001000110011000001110001100011101000001111011111110112112122221121222211112211221122221221212112122212112111222211211111212111111111111111111", "positions_angstrom": [[3.092, 1.121, 7.375], [9.315, 8.774, 11.081], [5.34, 6.272, 9.478], [5.537, 7.826, 9.975], [2.183, 6.984, 5.584], [3.866, 6.94, 7.624], [1.753, 2.14, 9.413], [9.794, 8.078, 9.722], [3.569, 2.667, 12.627], [9.058, 6.115, 8.293], [2.818, 9.219, 10.099], [5.565, 9.463, 7.217], [1.804, 0.98, 8.34], [9.78, 2.887, 10.218], [3.583, 2.873, 5.561], [0.832, 9.074, 6.222], [7.446, 1.825, 9.93], [8.568, 6.41, 6.783], [1.948, 9.982, 8.988], [7.041, 9.083, 7.778], [3.903, 4.361, 7.858], [0.083, 9.08, 12.021], [1.005, 6.893, 7.895], [4.42, 4.039, 6.344], [9.868, 6.897, 5.893], [6.593, 7.824, 14.178], [7.482, 4.384, 11.944], [9.535, 0.22, 5.214], [8.294, 2.97, 7.844], [0.893, 2.918, 11.986], [4.26, 8.703, 9.589], [8.001, 0.454, 5.747], [0.483, 0.132, 5.949], [3.167, 1.306, 5.77], [6.786, 10.088, 5.009], [8.024, 4.979, 6.16], [1.835, 6.302, 10.854], [2.049, 9.397, 13.674], [1.389, 8.167, 17.012], [7.524, 7.674, 7.024], [7.779, 2.079, 5.568], [0.487, 0.898, 7.396], [6.826, 8.607, 9.316], [2.477, 9.241, 16.279], [7.997, 10.326, 7.276], [5.934, 3.531, 6.55], [3.774, 6.914, 5.98], [8.334, 3.089, 9.467], [2.074, 2.828, 13.152], [2.035, 7.871, 10.572], [7.532, 3.424, 6.492], [7.734, 4.365, 10.322], [3.947, 5.738, 8.731], [5.308, 9.598, 5.62], [4.627, 8.132, 5.268], [0.841, 7.464, 6.372], [4.285, 0.281, 5.202], [8.289, 8.002, 12.074], [5.722, 7.817, 11.599], [8.673, 10.142, 10.555], [7.771, 0.816, 11.129], [4.343, 5.45, 5.516], [10.337, 6.729, 9.032], [6.887, 7.399, 12.64], [1.66, 1.571, 14.076], [0.412, 5.792, 10.204], [1.752, 5.998, 12.403], [2.936, 5.513, 9.963], [10.352, 5.3, 14.565], [1.712, 0.873, 5.137], [0.441, 9.133, 13.585], [1.891, 4.104, 14.194], [3.602, 2.752, 19.837], [9.175, 6.224, 17.718], [6.969, 2.974, 16.576], [8.802, 7.998, 21.792], [2.849, 0.394, 14.993], [10.099, 2.747, 21.42], [2.188, 8.0, 20.319], [4.851, 2.748, 21.422], [6.323, 9.748, 20.03], [6.186, 1.015, 16.446], [7.602, 1.048, 18.199], [8.852, 6.246, 19.834], [8.962, 10.017, 17.707], [8.802, 1.0, 21.792], [10.099, 6.247, 21.42], [10.1, 9.746, 21.421], [7.436, 0.997, 20.316], [3.603, 2.558, 17.707], [5.018, 7.786, 17.861], [8.737, 2.89, 17.516], [7.076, 5.791, 12.579], [8.851, 9.746, 19.835], [3.553, 8.0, 21.795], [5.334, 1.694, 12.86], [5.455, 9.59, 16.278], [3.553, 4.504, 21.796], [2.187, 4.5, 20.32], [6.575, 7.715, 16.191], [8.954, 4.003, 12.687], [0.743, 4.498, 21.842], [3.553, 1.001, 21.794], [8.803, 4.499, 21.793], [1.074, 6.249, 20.031], [0.109, 9.048, 17.374], [8.853, 2.748, 19.834], [5.996, 7.997, 21.84], [2.27, 0.904, 18.209], [6.324, 2.747, 20.031], [4.971, 4.066, 17.798], [4.85, 9.747, 21.421], [8.663, 1.126, 14.338], [2.436, 7.938, 18.248], [5.995, 0.997, 21.843], [2.463, 4.519, 18.182], [1.074, 2.748, 20.033], [1.074, 9.75, 20.032], [7.437, 4.497, 20.316], [0.622, 6.689, 16.884], [2.186, 0.999, 20.32], [4.108, 5.927, 17.69], [2.983, 5.921, 16.1], [7.436, 7.998, 20.317], [4.03, 9.513, 17.793], [7.716, 4.707, 18.153], [10.095, 1.301, 17.559], [3.602, 9.749, 19.836], [4.85, 6.247, 21.42], [6.323, 6.247, 20.03], [3.602, 6.25, 19.836], [9.263, 2.837, 15.157], [8.768, 1.505, 12.308], [0.745, 7.998, 21.844], [0.103, 7.841, 14.448], [4.889, 0.91, 18.093], [1.43, 4.677, 16.256], [8.026, -0.068, 15.972], [8.517, 6.74, 15.916], [0.745, 0.997, 21.844], [5.941, 5.873, 16.509], [5.995, 4.496, 21.842], [7.885, 8.085, 17.995], [6.37, 0.407, 11.779], [1.782, 2.68, 16.616], [0.834, 2.724, 10.372], [10.108, 4.424, 17.359], [3.09, 10.212, 11.308], [9.741, 2.837, 11.86], [1.085, 1.595, 17.469], [4.192, 0.081, 13.641], [6.6, 1.366, 14.417], [9.766, 6.723, 14.941], [6.399, 3.28, 12.347], [9.426, 4.072, 14.198], [4.205, 1.698, 15.862], [3.174, 9.844, 12.703], [6.376, 4.398, 17.118], [1.147, 5.322, 13.547], [10.141, -0.134, 14.269]]}, "run_times": ["melt and quench of 2 cells with the learned potential PET-MAD, 64 runs (160 atoms): 2,552 to 5,423 s each on 4 vCPUs (AMD EPYC, Intel Xeon).", "r²SCAN relaxation, 127 runs (160 atoms): 100 to 763 s each on 16 vCPUs (AMD EPYC, Intel Xeon).", "HSE06 single point, 4 runs (160 atoms): 381 to 795 s each on 16 vCPUs (AMD EPYC, Intel Xeon)."]}